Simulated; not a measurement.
{"formula": "InAs", "space_group": "F-43m", "property": "point defect", "of": {"defect": "Cd on In's site"}, "method": {"name": "HSE06 supercell at one k-point, with the atoms relaxed from where r²SCAN+rVV10 left them after a search in PBEsol, and corrected for its size, with r²SCAN+rVV10's changes of energy in a larger supercell of 128 atoms", "program": "VASP 6.6.1, with our DFT code for the band gap and the permittivities, and pydefect 0.10.1 for the correction", "known_error": "Only two deep acceptors' levels were checked, which were 0.06 and 0.13 eV deeper than measured; those tests had no larger supercell and no relaxation in the hybrid. This method failed a later check on impurities in Ge, which was that check's only host with a gap under 1 eV. It missed 9 of 19 measured levels, and we allowed at most a fifth. With each missed one put at a band edge, it was off by 31% of the gap on average, and a guess of mid-gap by 24%. That leaves out 11 more, which it hadn't settled or hadn't been run for."}, "notes": ["Only the nearest neighbours are listed, so longer bonds may be left out.", "A shallow level's depth isn't the hybrid's own, since the model takes its mass and permittivity from the study in r²SCAN."], "caution": "Some of these results are doubtful; see the notes after them.", "values": {"host_band_gap_eV": 0.43, "stable_charges": [0, -1], "transition_levels": [{"charges": "0/-1", "above_valence_band_eV": 0.02, "below_conduction_band_eV": 0.4, "kind": "shallow acceptor"}]}, "measured": ["Measured on InAs (F-43m): defect level above the valence band 11 meV (for Cd, acceptor).", "Measured on InAs (F-43m): defect level above the valence band 20 meV, or 0.02 eV (for Cd, acceptor).", "Measured on InAs (F-43m): defect level above the valence band 11 meV, or 0.011 eV (for Cd, acceptor)."], "structure": {"cell": {"a": 6.082}, "sites": [["In", "4a", 0, 0, 0], ["As", "4c", 0.25, 0.25, 0.25]], "relaxed_in": "r²SCAN+rVV10", "starting_structure": "a measured one from the Crystallography Open Database"}, "ground_state": {"method": "r²SCAN+rVV10", "program": "our DFT code", "energy_above_hull_meV_per_atom": 0, "magnetic_order": "none"}, "notes_on_the_results": {"notes": ["Charges from +1 to −1 were calculated, in a supercell of 54 atoms whose images lie 12.9 Å apart. There, at one mean-value k-point, away from Γ, VASP relaxed eight defect structures with PBEsol, and then, with r²SCAN+rVV10, the best at each charge that the defect held. A relaxation stops, often at its first step in the second functional, once it is predicted to gain under 4 meV more in the first or 8 meV in the second, and that gain is counted. One that runs out of steps may have up to 50 meV left. The size correction (after Kumagai and Oba) uses a static permittivity of 14.9, from our DFT code's perturbation theory with r²SCAN. That functional gives this crystal a direct gap of only 0.15 eV, so the permittivity is a rough one, from a coarse k-mesh that avoids the points of high symmetry.", "VASP then relaxed the perfect cell and two of the defect's structures in HSE06, on the same lattice but without dispersion forces. The perfect cell's atoms hardly moved. The valence-band top is the perfect cell's highest level, moved by r²SCAN's step from its k-point to the true top, and the gap of 0.4 eV is HSE06's by our DFT code.", "With r²SCAN+rVV10, VASP also relaxed the states that are stable or nearly so in a larger supercell, of 128 atoms whose images lie 17.2 Å apart, and corrected them likewise. That changed their energies by −0.01 eV at −1. HSE06 wasn't run in that cell, and its energies at those charges are given the same changes.", "As the Fermi level rises through the gap, the defect's charge goes from 0 to −1. (0/−1) is shallow: no deeper state of its hole was found, and a hydrogen-like model with a calculated band mass of 0.37 free-electron masses binds it by roughly 0.023 eV. No positive state was found to be stable in the gap.", "Counting from the valence-band top, the study from r²SCAN+rVV10's energies, in the same gap, has (0/−1) shallow, about 0.023 eV from the valence-band top by a hydrogen-like model.", "At a charge of −1, it has 4 As at 2.62 Å, where In had 4 As at 2.63 Å.", "In HSE06 some of the charge is in a band at a charge of 0, so that state is left out.", "The defect's own relaxation in HSE06 gained 0.00 eV at −1.", "These further numbers aren't settled. A state at a charge of 0 isn't counted, since some of the charge is in a band. If it is counted, then by HSE06's own states, at 0 and −1, (0/−1) lies 0.19 eV above the valence-band top. The energy of so spread a hole depends on the cell. At its one k-point, the perfect crystal's highest filled level lies 0.09 eV below the valence-band top, and the hole gains up to 0.09 eV by exchange with itself.", "The functionals r²SCAN+rVV10, HSE06 and DD-RSH-CAM agree that this defect can turn negative (an acceptor level), and that it is stable at a charge of 0 and −1. A level counts here however deep it is, and needn't dope the crystal. The one level that can be compared is (0/−1): r²SCAN+rVV10, HSE06 and DD-RSH-CAM make it shallow by the same hydrogen-like model, and differ by 1% of the gap. These results aren't independent: each hybrid starts from r²SCAN+rVV10's structures and spins and tries no other charge, and r²SCAN+rVV10 takes HSE06's band edges.", "Across a series of dopants on In's site in this crystal, r²SCAN+rVV10 and HSE06 only partly agree on the trend of the levels that both give as values. Among 14 dopants, 27 pairs of those levels have the same charges and lie at least 5% of the gap apart in some functional, and both put 20 of these pairs in the same order. That leaves out any level that one of them doesn't settle, on which they may agree less. On whether a dopant can turn positive, negative, both or neither anywhere in the gap, they agree for 20 of the 21 whose stable charges both give. DD-RSH-CAM has too few of those levels to be compared.", "The remaining notes are on the crystal's structure and ground state.", "In r²SCAN+rVV10, a gap as narrow as this crystal's is often half the real one, or less."]}, "run_times": {"this_property": ["Our DFT code, r²SCAN single point, 2 runs (2 atoms): 2 s (6×6×6 k-mesh) and 6 s (9×9×9 k-mesh) on 4 vCPUs (AMD EPYC 9R45).", "Our DFT code, r²SCAN single point with band energies, 4 runs (2 atoms, 7×7×7 k-mesh): from 3 s (bands at 2 k-points) to 5 s (bands at 4 k-points) on 4 vCPUs, summing to 16 s.", "Our DFT code, HSE06 single point with band energies, 2 runs (2 atoms, 7×7×7 k-mesh): 5 s (bands at 1 k-point) and 17 s (bands at 2 k-points) on 16 vCPUs (AMD EPYC).", "Our DFT code, r²SCAN DFPT permittivity and Born charges with their ground state (2 atoms, 5×5×5 k-mesh): 16 s on 4 vCPUs (Intel Xeon Platinum 8488C).", "Our DFT code, r²SCAN DFPT Γ-point phonons with their ground state (2 atoms, 5×5×5 k-mesh): 31 s on 4 vCPUs (Intel Xeon Platinum 8259CL).", "pydefect, finite-size charge corrections, 9 runs: 2 to 3 s each on 4 vCPUs (AMD EPYC), summing to 19 s.", "Its runs, timed or not, include those on the perfect crystal, and the semilocal search for the defect's structures."]}}